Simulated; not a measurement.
{"formula": "Sr3CaTa2O9", "space_group": "P2_1/c", "property": "spin–orbit splittings at the band edges", "method": {"name": "r²SCAN with spin–orbit coupling", "program": "dft", "known_error": "In our tests on 11 semiconductors with no atom heavier than tellurium, r²SCAN's split-off energies were typically 5% under the measured ones (in Carrier and Wei, arXiv:cond-mat/0403409), while its gaps are usually too narrow, and its spin splittings have had only one test against measurement (Sakano et al., arXiv:1205.3005)."}, "notes": ["The bands, and so the gap, were made self-consistent with spin–orbit coupling, with no atom moved.", "The crystal has an inversion, which with time reversal keeps every level twofold, so no band's spins are split.", "Coordinates of k are in the reciprocal axes of the conventional cell.", "The remaining notes are on the crystal's structure and ground state.", "In a wide-gap oxide of Ti, V, Nb, Ta, Mo or W, the gap in r²SCAN is typically 0 to 15% below the measured edge of absorption, by our tests."], "caution": "Some of these results are doubtful; see the notes after them.", "values": {"r²SCAN_gap_without_the_coupling_eV": 4.31, "r²SCAN_gap_with_the_coupling_eV": 4.22, "valence_top_at": "zone-boundary point k = (0.5, 0, 0)", "conduction_bottom_at": "Γ", "valence_spin_splitting_meV": 0, "valence_spin_splitting_coefficient_α_eV_Å": 0, "conduction_spin_splitting_meV": 0, "conduction_spin_splitting_coefficient_α_eV_Å": 0}, "structure": {"cell": {"a": 14.228, "b": 5.806, "c": 9.969, "beta": 90.19}, "sites": [["Sr", "4e", 0.0831, 0.0373, 0.3354], ["Sr", "4e", 0.2522, 0.5313, 0.508], ["Sr", "4e", 0.4114, 0.0327, 0.6672], ["Ca", "2a", 0, 0, 0], ["Ca", "2b", 0.5, 0, 0], ["Ta", "4e", 0.1645, 0.5052, 0.1719], ["Ta", "4e", 0.3348, 0.0037, 0.3388], ["O", "4e", 0.0663, 0.1891, 0.6035], ["O", "4e", 0.093, 0.7225, 0.6342], ["O", "4e", 0.1193, 0.0231, 0.8517], ["O", "4e", 0.2267, 0.5153, 0.9837], ["O", "4e", 0.2509, 0.2184, 0.2186], ["O", "4e", 0.273, 0.7231, 0.2408], ["O", "4e", 0.3797, 0.2277, 0.9304], ["O", "4e", 0.4043, 0.6989, 0.9536], ["O", "4e", 0.4333, 0.0203, 0.2082]], "relaxed_in": "r²SCAN", "starting_structure": "a guess, made by putting other elements into another crystal's structure, and relaxing or resizing it with learned potentials"}, "ground_state": {"method": "r²SCAN", "program": "dft", "energy_above_hull_meV_per_atom": 0, "magnetic_order": "none"}, "notes_on_the_results": {"notes": ["Without the coupling, the conduction edge at Γ has three levels within 152 meV. With it, the second pair of levels there lies 74 meV higher than the first, and the third 280 meV higher. The closest fit to one threefold level has a split-off energy of 207 meV, with the reverse of the coupling's sign in p orbitals. That doesn't count as a value, since without the coupling another level lies only 131 meV beyond them, and may be among those pairs.", "Without the coupling, the valence edge isn't a threefold level that lies clear of the other bands, so it gets no split-off energy."]}, "run_times": {"this_property": ["r²SCAN+SOC single point with band energies (60 atoms, 12 k-points, with a search for the band edges over many further k-points): 64 s on 16 vCPUs (AMD EPYC)."]}}